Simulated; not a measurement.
{"formula": "YPd2Al4", "space_group": "Pnma", "property": "electric field gradients and quadrupole couplings", "method": {"name": "r²SCAN", "program": "our DFT code", "known_error": "In our tests on 74 crystals, 83 quadrupole couplings of various elements lay typically 10% from the measured ones, and within 25% four times in five, though small ones can be far off."}, "notes": ["The gradients are for atoms at rest. Vzz is the tensor's principal value of largest size. A coupling is the size of eQVzz/h, for the isotope's tabulated quadrupole moment Q (Stone, IAEA, INDC(NDS)-0833, 2021). A site's number counts its element's sites in the structure's order."], "caution": "Some of these results are doubtful; see the notes after them.", "structure": {"cell": {"a": 17.209, "b": 4.294, "c": 6.558}, "sites": [["Y", "4c", 0.1396, 0.25, 0.0116], ["Pd", "4c", 0.2163, 0.25, 0.526], ["Pd", "4c", 0.4625, 0.25, 0.7429], ["Al", "4c", 0.0711, 0.25, 0.4925], ["Al", "4c", 0.3064, 0.25, 0.2246], ["Al", "4c", 0.3138, 0.25, 0.8213], ["Al", "4c", 0.4655, 0.25, 0.3354]], "relaxed_in": "r²SCAN", "starting_structure": "a guess, made by putting other elements into a known structure and scaling its cell"}, "values": {"sites": {"Y": {"Vzz_1e21_V_per_m2": 4.06, "asymmetry": 0.61}, "Pd1": {"Vzz_1e21_V_per_m2": -2.16, "asymmetry": 0.93, "isotope": "105Pd", "quadrupole_coupling_size_MHz": 34.4, "highest_NQR_line_MHz": 9.2}, "Pd2": {"Vzz_1e21_V_per_m2": 6.02, "asymmetry": 0.62, "isotope": "105Pd", "quadrupole_coupling_size_MHz": 96.1, "highest_NQR_line_MHz": 27.1}, "Al1": {"Vzz_1e21_V_per_m2": 2.06, "asymmetry": 0.89, "Vzz_axis": "along b", "isotope": "27Al", "quadrupole_coupling_size_MHz": 7.29, "highest_NQR_line_MHz": 1.96}, "Al2": {"Vzz_1e21_V_per_m2": 1.54, "asymmetry": 0.61, "Vzz_axis": "at 38° to its shortest bond (to Pd)", "isotope": "27Al", "quadrupole_coupling_size_MHz": 5.45, "highest_NQR_line_MHz": 1.54}, "Al3": {"Vzz_1e21_V_per_m2": -1.14, "asymmetry": 0.55, "Vzz_axis": "at 72° to its shortest bond (to Pd)", "isotope": "27Al", "quadrupole_coupling_size_MHz": 4.05, "highest_NQR_line_MHz": 1.15}, "Al4": {"Vzz_1e21_V_per_m2": 2.67, "asymmetry": 0.12, "Vzz_axis": "at 87° to its shortest bond (to Pd)", "isotope": "27Al", "quadrupole_coupling_size_MHz": 9.45, "highest_NQR_line_MHz": 2.83}}}, "ground_state": {"method": "r²SCAN", "program": "our DFT code", "energy_above_hull_meV_per_atom": 45, "magnetic_order": "none"}, "notes_on_the_results": {"notes": ["By Löwdin's projections, Al1's p orbital along the axis of Vzz holds 0.62 electrons, and the two across it 0.75 each on average; Al2's p orbital along the axis of Vzz holds 0.70 electrons, and the two across it 0.79 each on average; Al4's p orbital along the axis of Vzz holds 0.63 electrons, and the two across it 0.78 each on average. These counts move charge from anions to cations, so they compare only between sites with like neighbours, and to about 0.03 electron. In our tests an imbalance of under 0.2 electron followed the gradient poorly.", "The gradient at Pd1 and Pd2 is what is left of large parts that cancel. In our repeats of gradients over 0.3 × 10²¹ V/m² that passed our other checks, our DFT code's and VASP's sizes differed by over a quarter at 3 of 36 sites of Pd and 12 of 55 of Pt.", "At Y, Pd1 and Pd2, a coarser mesh of k-points may change the gradient by up to a quarter, or by 0.04 × 10²¹ V/m² where it is small.", "Where the asymmetry is near 1, Vzz's sign and axis say little."]}, "run_times": {"this_property": ["Our DFT code, r²SCAN single point with electric field gradients, 2 runs (28 atoms): 22 s (120 k-points) and 34 s (192 k-points) on 16 vCPUs (Intel Xeon).", "Our DFT code, r²SCAN single point (28 atoms, 192 k-points): 54 s on 16 vCPUs (Intel Xeon).", "Together these used 29 vCPU-minutes."]}}